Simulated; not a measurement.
{"formula": "Mn5GaS8", "space_group": "F-43m", "property": "magnetocrystalline anisotropy and orbital moments", "method": {"name": "r²SCAN with spin–orbit coupling, by second variation with a local stand-in for r²SCAN's exchange–correlation kernel in the spins' response", "program": "dft", "known_error": "We haven't tested its orbital moments against measurements."}, "notes": ["Orbital moments are means over a site's atoms, within atomic spheres, in second variation, and positive where parallel to the atom's spin.", "The finest k-mesh has 125 points, with 148 empty bands and a smearing of 0.1 eV.", "The remaining notes are on the crystal's structure and ground state.", "Without a U, r²SCAN can turn an insulating sulfide or selenide with moments into a metal, as r²SCAN did GaV₄S₈ in our tests, though most such metals had no gap in HSE06 either.", "r²SCAN can give a metal moments that are too large, or that the real one lacks, and can choose the wrong order.", "r²SCAN's large moments on Mn made several metals' volumes over 5% too large in our tests."], "caution": "The crystal's structure or ground state is in some doubt; see the notes after the results.", "values": {"anisotropy_constant_MJ_per_m3": null, "spin_magnetisation_T": 0.53, "orbital_moments_μB": {"spins along a": {"Mn1": 0.003}}}, "structure": {"cell": {"a": 10.184}, "sites": [["Mn", "4a", 0, 0, 0], ["Mn", "16e", 0.628, 0.628, 0.628], ["Ga", "4c", 0.25, 0.25, 0.25], ["S", "16e", 0.3818, 0.3818, 0.3818], ["S", "16e", 0.8668, 0.8668, 0.8668]], "relaxed_in": "r²SCAN", "starting_structure": "a calculated one from the Alexandria database"}, "ground_state": {"method": "r²SCAN", "program": "dft", "energy_above_hull_meV_per_atom": 32, "magnetic_order": "ferrimagnetic"}, "notes_on_the_results": {"notes": ["In the calculated order, spins are parallel out to 3.69 Å, and opposed in all of the Mn1–Mn2 pairs at 4.21 Å. An element's sites are numbered as they come in the structure. The real crystal's pattern can be another.", "Spin–orbit coupling is added to the collinear state by second variation. In r²SCAN the spin moments within atomic spheres are Mn1 −3.95, Mn2 3.89, Ga 0.05, S1 −0.05, S2 −0.04 μB.", "The crystal and its order are cubic, so to second order in the coupling no direction is favoured. The fourth-order constant that is left isn't calculated. In a metal it is usually some hundredths of a MJ/m³, but can be much more where an atom has a large orbital moment.", "The remaining notes are on the crystal's structure and ground state.", "The Mn ions lie on a symmetry axis and, by a rough count from the net moment, may have their d level partly filled, and no run started from a Jahn–Teller distortion that alternates from ion to ion. So r²SCAN could have missed a gap that needs such a distortion, or an order of the orbitals or charges."]}, "run_times": {"this_property": ["r²SCAN single point with force-theorem magnetic anisotropy (14 atoms, 5×5×5 k-mesh, spin-polarised): 92 s on 4 vCPUs (AMD EPYC)."]}}